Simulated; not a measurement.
{"formula": "La3NiIr2Sn3", "space_group": "P-62m", "property": "electric field gradients and quadrupole couplings", "method": {"name": "r²SCAN", "program": "our DFT code", "known_error": "These runs use's own PAW data, which differ from the ground state's."}, "notes": ["The gradients are for atoms at rest. Vzz is the tensor's principal value of largest size. A coupling is the size of eQVzz/h, for the isotope's tabulated quadrupole moment Q (Stone, IAEA, INDC(NDS)-0833, 2021).", "Spin–orbit coupling is left out, which can move the gradients at and beside Ir and Sn. In our tests it moved some heavy elements' by next to nothing, and Bi's in Bi₂Se₃ by over half."], "caution": "Some of these results are doubtful; see the notes after them.", "values": {"sites": {"La": {"Vzz_1e21_V_per_m2": -9.91, "asymmetry": 0.08, "isotope": "139La", "quadrupole_coupling_size_MHz": 49.4, "highest_NQR_line_MHz": 10.6}, "Ni": {"Vzz_1e21_V_per_m2": 3.57, "asymmetry": 0.0, "isotope": "61Ni", "quadrupole_coupling_size_MHz": 14.0, "highest_NQR_line_MHz": 6.99}, "Ir": {"Vzz_1e21_V_per_m2": 40.7, "asymmetry": 0.0, "Vzz_axis": "along c", "isotope": "191Ir", "quadrupole_coupling_size_MHz": 803, "highest_NQR_line_MHz": 401}, "Sn": {"Vzz_1e21_V_per_m2": 9.18, "asymmetry": 0.32}}}, "structure": {"cell": {"a": 7.545, "c": 4.144}, "sites": [["La", "3f", 0.4177, 0, 0], ["Ni", "1a", 0, 0, 0], ["Ir", "2d", "1/3", "2/3", 0.5], ["Sn", "3g", 0.7583, 0, 0.5]], "relaxed_in": "r²SCAN", "starting_structure": "a calculated one from the Open Quantum Materials Database"}, "ground_state": {"method": "r²SCAN", "program": "our DFT code", "energy_above_hull_meV_per_atom": 2, "magnetic_order": "none"}, "notes_on_the_results": {"notes": ["By Löwdin's projections in our DFT code, Ir's d orbitals hold 8.16 electrons, and dxy + dx²−y² − (dxz + dyz)/2 − dz² is −0.01, with z along the axis of Vzz. These counts move charge from anions to cations, so they compare only between sites with like neighbours, and to about 0.03 electron. A positive imbalance makes Vzz more positive, but uneven p orbitals, which aren't counted, often outweigh it.", "The gradient at Ir is less sure than the known error says.", "The gradient at Ni is less sure than the known error says. In our repeats of gradients over 0.3 × 10²¹ V/m² that passed our other checks, our DFT code's and VASP's sizes differed by over a quarter at 17 of 48 sites of Ni, against 4% of the sites of most other elements.", "At La, Ni and Sn, a coarser mesh of k-points may change the gradient by up to a quarter, or by 0.04 × 10²¹ V/m² where it is small."]}, "run_times": {"this_property": ["Our DFT code, r²SCAN single point with electric field gradients (9 atoms, 2,420 k-points): 3.6 min on 4 vCPUs (Intel Xeon).", "Our DFT code, r²SCAN single point with electric field gradients on a coarser k-mesh as a check (9 atoms, 1,215 k-points): 1.8 min on 4 vCPUs (Intel Xeon).", "Our DFT code, r²SCAN single point (9 atoms, 588 k-points): 41 s on 4 vCPUs (AMD EPYC).", "Together these used 24 vCPU-minutes."]}}